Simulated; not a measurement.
{"formula": "Sc2RuC2", "space_group": "P4/mbm", "property": "relaxed structure and formation energy", "method": {"name": "r²SCAN", "program": "dft", "known_error": "On alloys and other crystals with few anions or none in our tests, it missed measured formation enthalpies by 0.05 eV per atom and volumes by 1.5% on average. Its competing phases and elements may have used any of our builds. Put on one zero, their energies agreed within 0.13 meV per atom in nine of ten, but about one magnetic run in fifty ended in another state."}, "notes": ["A learned potential took the relaxation's first steps, and DFT finished it. No distortion of lower symmetry was looked for, except any that an order of spins or orbitals brings, so the crystal may be unstable against one.", "The hull is built from a list of measured and predicted phases of these elements, in the same method. Most of those were relaxed by a learned potential and then loosely by DFT, which in a few left the potential's cell as it was.", "In our tests the cohesive energies of 22 transition metals missed by 0.4 eV per atom on average, and a compound carries its elements' errors in proportion.", "The states at the Fermi level are averaged over about 0.1 eV.", "The formation energy is relative to hcp Sc (ferromagnetic in r²SCAN, unlike the real metal; the moments lower that metal by about 40 meV per Sc atom), hcp Ru and graphite.", "Our list of phases has no other structure of this formula, so none was compared."], "values": {"formation_energy_eV_per_atom": -0.512, "energy_above_hull_meV_per_atom": 72, "cohesive_energy_eV_per_atom": 6.43, "band_gap_eV": 0.0, "states_at_fermi_level_per_eV_per_atom": 0.22, "unenhanced_sommerfeld_coefficient_mJ_per_K2_per_mol_of_atoms": 0.51, "density_g_per_cm3": 6.26, "volume_Å3_per_atom": 11.4, "magnetic_order": "none", "dimensions_of_bonding": 3, "is_polar": false, "nearest_neighbours_Å": {"C–C": 1.61, "Ru–C": 2.39, "Sc–C": 2.4}, "neighbours": {"Sc": "6 C (4 at 2.40 and 2 at 2.48 Å), 4 Ru at 2.72 Å and 7 Sc (1 at 2.97, 4 at 3.00 and 2 at 3.42 Å)", "Ru": "4 C at 2.39 Å and 8 Sc at 2.72 Å", "C": "1 C at 1.61 Å, 2 Ru at 2.39 Å and 6 Sc (4 at 2.40 and 2 at 2.48 Å)"}, "shortest_distances_of_other_pairs_Å": {"Ru–Ru": 3.42}, "lowest_mixture_of_other_formulas": [{"formula": "Sc3RuC4", "space_group": "C2/m", "share_of_atoms": 0.8, "formation_energy_eV_per_atom": -0.589, "structure_is_from": "the Materials Project"}, {"formula": "ScRu", "space_group": "Pm-3m", "share_of_atoms": 0.2, "formation_energy_eV_per_atom": -0.559, "structure_is_from": "the Materials Project"}], "energy_above_that_mixture_meV_per_atom": 72}, "structure": {"cell": {"a": 5.779, "c": 3.415}, "sites": [["Sc", "4g", 0.1814, 0.6814, 0], ["Ru", "2b", 0, 0, 0.5], ["C", "4h", 0.4015, 0.9015, 0.5]], "relaxed_in": "r²SCAN", "before_relaxation": {"source": "a calculated one from the Alexandria database", "space_group": "P4/mbm", "cell": {"a": 5.789, "c": 3.457}, "sites": [["Sc", "4g", 0.1822, 0.6822, 0], ["Ru", "2b", 0, 0, 0.5], ["C", "4h", 0.4029, 0.9029, 0.5]]}}, "notes_on_the_results": {"notes": ["Through its 6 C, Sc shares faces with 3 Sc, edges with 6 Sc and 4 Ru, and corners with 8 Sc (Sc–C–Sc 137°) and 4 Ru. Through its 4 C, Ru shares edges with 8 Sc, and corners with 8 Sc and 4 Ru (Ru–C–Ru 118°).", "No lower state came from starting with parallel spins.", "Its electrons could fill whole bands, but these overlap the next by at least 0.89 eV."]}, "run_times": {"relaxation_and_ground_state": ["The learned potential PET-MAD, first guess at the structure, which DFT may not use (10 atoms): 17 s on 4 vCPUs (Intel Xeon).", "r²SCAN single point, 5 runs (10 atoms): from 5 s (252 k-points, light settings) to 14 s (720 k-points) on 4 vCPUs (AMD EPYC), summing to 45 s.", "r²SCAN relaxation (10 atoms, 350 k-points, 5 steps): 13 s on 4 vCPUs (AMD EPYC).", "r²SCAN relaxation (10 atoms, 720 k-points, 4 steps): 7 s on 16 vCPUs (AMD EPYC).", "r²SCAN single point with band energies (10 atoms, 384 k-points, bands at 188 k-points): 5 s on 16 vCPUs (AMD EPYC).", "Together these used 8.2 vCPU-minutes."]}}